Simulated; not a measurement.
{"subject": "Diffusion of one Ru adatom on Cu(100)", "series": ["Adatoms on Cu(100), in which the adatom changes", "Ru adatoms on metals' fcc (100) faces, in which the substrate's metal changes"], "substrate": "The cell has Cu₈₀ and one adatom, in 10.07 × 10.07 Å at 90°, and is 22.6 Å high. It was cut from the fcc crystal (a = 3.561 Å in r²SCAN+rVV10), with close-packed rows along x, and its lowest 32 atoms are held. The clean slab was relaxed in each semilocal method, also from one random shake, which found nothing lower by over 0.02 eV. No other reconstruction was tried, whatever the real face does.", "method": {"r²SCAN+rVV10": "Plane-wave PAW in the DFT code, with a cutoff of 450 eV (the middle of a smooth one), 3 × 3 k-points centred on Γ, Gaussian smearing of 0.15 eV extrapolated to zero, and a dipole correction. Spin is collinear, with a free moment. Each site and saddle is converged to 0.03 eV/Å on DFT's own forces, and each saddle's DFT curvature along its path is negative or nearly zero, unless a doubt says otherwise. Forces had an SCF tolerance of 1e-6 eV an atom, which is looser than the default. Each energy had the default, and the program's search for lower electronic states.", "PBEsol": "Converged in the same way at its own lattice constant (+0.1%), with a cutoff of 420 eV. Its points began at r²SCAN+rVV10's, and it had no search of its own for other sites or paths.", "RPBE": "Converged in the same way at its own lattice constant (+3.2%), with a cutoff of 420 eV. Its points began at r²SCAN+rVV10's, and it had no search of its own for other sites or paths.", "search": "The learned potential PET-MAD-S v1.6.0 and then PET-OMat-S v1.0.0, corrected to this case's 17 r²SCAN+rVV10 points, proposed the structures. From 5 unlike places it found 1 site and traced 1 path between sites, and 2 exchanges with one surface atom, of which DFT followed the lowest if it came within about 0.6 eV of the hops. Every energy here is DFT's, but which sites a saddle joins, and the stability of each point in other directions, rest on that corrected potential.", "left_out": "The energies have no zero-point or thermal part, and no spin–orbit coupling. The cell is neutral, and the surface has no defects but those named."}, "known_errors": ["Against 87 measured barriers on flat faces, mostly of metals, r²SCAN+rVV10's median error is 26% (0.08 eV), more often too high than too low, which misses our mark of 20%. Between cases that share an adatom or a substrate and differ by over 0.1 eV, it has the right order in 169 of 186 pairs, with a mean error of 47% of the mean difference. The measurements have errors too, and those of different laboratories sometimes differ severalfold. On the 67 that all three have, the median errors are 25% in r²SCAN+rVV10, 26% in PBEsol and 19% in RPBE.", "Against 26 measured adsorption energies of metal atoms, nearly all on metals, r²SCAN+rVV10's median error is 26% (0.53 eV; always guessing the measured median gives 15%), and it binds too strongly in 21. That misses our mark of 10%.", "A harder search from other starts, begun on another potential, was made for 24 random cases of this sort. It changed none of 31 barriers by over 0.03 eV, and 2 more had a value in only one of the searches. Rearranged structures are only met by chance, and it met one over 0.1 eV below the usual search's lowest in 1 of those cases. In one its lowest site was 1.6 eV (20%) higher.", "In 15 random cases on flat metals, two more layers with a finer k-mesh and more vacuum changed barriers by a mean of 0.01 eV (2% of their mean size) and at most 0.03 eV, and adsorption energies by a mean of 0.04 eV (1% or less of their mean size) and at most 0.14 eV. In 1 case the larger cell gave no barrier. In one more the two cells' lowest sites were unlike structures, 2.8 eV apart.", "In 11 random cases on flat metals, a wider cell changed barriers by a mean of 0.01 eV (3% of their mean size) and at most 0.07 eV, and adsorption energies by a mean of 0.04 eV (1% of their mean size) and at most 0.11 eV. In one more the two cells' lowest sites were unlike structures, 1.1 eV apart."], "meanings": "An adsorption energy is from the clean slab and the free atom, and is negative where the atom binds. A barrier for hopping is the highest saddle on the lowest route that was found from the adatom's lowest site to a copy of it, less that site's energy. A structure counts as rearranged, and not as a site, if an atom of the slab has left its place, or if the adatom lies over 2 Å below where it would touch the slab from above (by covalent radii). In an exchange the adatom takes a surface atom's place, and that atom becomes the adatom. Its barrier also counts from the lowest site.", "energies_eV": {"barrier for hopping, in the easiest direction": {"r²SCAN+rVV10": 0.73, "PBEsol": 0.93, "RPBE": 0.771}, "barrier for exchange with a surface atom": {"r²SCAN+rVV10": 0.776, "PBEsol": 0.704, "RPBE": 0.603}, "adsorption energy": {"r²SCAN+rVV10": -3.853, "PBEsol": -4.521, "RPBE": -3.184}}, "agreement_between_methods": ["The barrier for hopping spans 0.200 eV among these 3 methods, or 25% of their mean size.", "The adsorption energy spans 1.337 eV among these 3 methods, or 35% of their mean size.", "Of the easiest hop and exchange, the easiest hop is lower in r²SCAN+rVV10, while exchange is lower in PBEsol and RPBE.", "They agree on the sign of each energy that more than one of them gives."], "rates_per_second": {"about": "At 25, 100, 250 and 400 °C, for crossing one copy of that saddle from the site that its barrier counts from, by transition-state theory with no tunnelling or recrossing. Every method takes r²SCAN+rVV10's prefactors, which treat the adatom alone, on a held slab, as a quantum harmonic oscillator. The prefactors haven't been checked against measurements, and an error of 0.1 eV in a barrier changes a rate 49-fold at 25 °C and 5.6-fold at 400 °C.", "hopping, in the easiest direction": {"prefactor": "3.9e12, 3.9e12, 3.9e12, 3.9e12 (from vibrations of 3.7, 3.7 and 4.7 THz at the site, and 3.3 and 4.9 THz across the saddle)", "r²SCAN+rVV10": "1.8e0, 5.4e2, 3.6e5, 1.3e7", "PBEsol": "7.5e-4, 1.1e0, 4.3e3, 4.2e5", "RPBE": "3.7e-1, 1.5e2, 1.5e5, 6.6e6", "fastest_over_slowest": "2.4e3, 5.0e2, 84, 31"}, "exchange with a surface atom": {"prefactor": "3.9e12, 3.9e12, 3.9e12, 3.9e12 (assumed to be that for hopping in the easiest direction, so these rates may be tenfold off or more)", "r²SCAN+rVV10": "3.0e-1, 1.3e2, 1.3e5, 6.0e6", "PBEsol": "5.0e0, 1.2e3, 6.4e5, 2.1e7", "RPBE": "2.5e2, 2.8e4, 6.1e6, 1.2e8", "fastest_over_slowest": "8.4e2, 2.2e2, 46, 20"}}, "routes_in_r²SCAN+rVV10": {"barrier for hopping, in the easiest direction": "Routes of this height span the whole plane. On the corrected potential one of them has 1 move, of 2.5 Å, and advances by (0.0, -2.5) Å.", "barrier for exchange with a surface atom": "On the corrected potential the Cu atom that is pushed out ends 3.6 Å from where the adatom was."}, "sites_and_saddles_in_r²SCAN+rVV10": {"lowest site": {"place": "a fourfold hollow", "nearest_neighbours_A": "4 Cu at 2.44", "height_over_the_clean_slab's_outermost_atom_A": 1.62, "most_displaced_atom_of_the_slab": "Cu, by 0.08 Å", "adatom's_Bader_charge_e": -0.03, "adatom's_Hirshfeld_moment_muB": 2.25, "cell's_moment_muB": 2.25, "change_in_the_work_function_eV": -0.26, "atoms_around_the_adatom_A": "Ru 0.00 0.00 0.00; Cu -1.30 -1.31 -1.59; Cu -1.30 1.31 -1.59; Cu 1.32 1.31 -1.59; Cu 1.32 -1.31 -1.59; Cu 0.01 0.00 -3.32; Cu -2.51 0.00 -3.35; Cu 0.01 2.52 -3.35; Cu 0.01 -2.52 -3.35; Cu 2.52 0.00 -3.35"}, "saddle of the hop": {"energy_over_the_lowest_site_eV": 0.73, "place": "a bridge", "nearest_neighbours_A": "2 Cu at 2.35", "height_over_the_clean_slab's_outermost_atom_A": 1.79, "most_displaced_atom_of_the_slab": "Cu, by 0.17 Å", "adatom's_Bader_charge_e": 0.07, "adatom's_Hirshfeld_moment_muB": 2.6, "cell's_moment_muB": 2.45, "change_in_the_work_function_eV": -0.34, "adatom's_rough_share_of_the_motion_along_the_path": 0.93, "atoms_around_the_adatom_A": "Ru 0.00 0.00 0.00; Cu -1.38 0.00 -1.90; Cu 1.38 0.00 -1.90; Cu 1.24 2.46 -1.71; Cu 1.24 -2.46 -1.71; Cu -1.25 2.46 -1.72; Cu -1.25 -2.46 -1.71; Cu 0.00 1.27 -3.55; Cu 0.00 -1.27 -3.55"}, "saddle of the exchange": {"energy_over_the_lowest_site_eV": 0.776, "nearest_neighbours_A": "2 Cu at 2.36, 1 Cu at 2.37, 1 Cu at 2.57, 1 Cu at 2.70", "height_over_the_clean_slab's_outermost_atom_A": 1.07, "most_displaced_atom_of_the_slab": "Cu, by 1.47 Å, with its neighbours 2 Cu at 2.26, 1 Ru at 2.37, 1 Cu at 2.48, 1 Cu at 2.58 Å", "adatom's_Bader_charge_e": -0.02, "adatom's_Hirshfeld_moment_muB": 2.15, "cell's_moment_muB": 2.35, "change_in_the_work_function_eV": -0.05, "adatom's_rough_share_of_the_motion_along_the_path": 0.41, "atoms_around_the_adatom_A": "Ru 0.00 0.00 0.00; Cu -0.97 1.86 -1.07; Cu 1.86 -0.97 -1.07; Cu -1.67 -1.67 -0.19; Cu 1.67 1.67 -1.03; Cu 0.36 0.36 -2.65; Cu 0.44 -2.11 -2.76; Cu -2.11 0.44 -2.76; Cu -3.52 -0.71 -1.09; Cu -0.71 -3.52 -1.09; Cu -2.05 -2.05 -2.71; Cu -3.42 1.74 -1.08; Cu 1.75 -3.42 -1.08; Cu 2.90 0.41 -2.81; Cu 0.41 2.90 -2.81"}, "end of the exchange": {"nearest_neighbours_A": "1 Cu at 2.44, 2 Cu at 2.52, 1 Cu at 2.56, 2 Cu at 2.57, 3 Cu at 2.60", "height_over_the_clean_slab's_outermost_atom_A": 0.13, "most_displaced_atom_of_the_slab": "Cu, by 2.49 Å, with its neighbours 1 Cu at 2.38, 1 Cu at 2.41, 1 Cu at 2.42, 1 Ru at 2.44 Å", "place": "in the place of the atom that it pushed out", "adatom's_Bader_charge_e": -0.13, "adatom's_Hirshfeld_moment_muB": 1.36, "cell's_moment_muB": 1.63, "change_in_the_work_function_eV": -0.11, "atoms_around_the_adatom_A": "Ru 0.00 0.00 0.00; Cu -1.36 -1.35 1.51; Cu -0.04 2.52 -0.11; Cu 2.52 -0.04 -0.11; Cu 1.23 1.23 -1.88; Cu -1.29 1.22 -1.85; Cu 1.22 -1.29 -1.85; Cu -1.29 -1.30 -1.84; Cu -0.03 -2.60 -0.07; Cu -2.60 -0.03 -0.07; Cu 2.47 2.47 -0.12; Cu -2.55 2.48 -0.11; Cu 2.48 -2.55 -0.11; Cu -0.04 -0.04 -3.64; Cu -2.59 -2.59 -0.11"}}, "clean_surface": {"work_function_eV": {"r²SCAN+rVV10": 4.6, "PBEsol": 4.63, "RPBE": 4.31}, "top_layer's_d_band_centre_from_the_Fermi_level_eV": {"r²SCAN+rVV10": {"Cu": -2.51}}}, "free_atom": {"moment_muB": {"r²SCAN+rVV10": 4.0, "PBEsol": 4.0, "RPBE": 4.0}}, "run_times": ["r²SCAN+rVV10 relaxation of a bulk metal in the DFT code (1 atoms): 8 s on 8 vCPUs (AMD EPYC).", "r²SCAN+rVV10 relaxation of a clean slab (80 atoms): 375 s on 16 vCPUs (AMD EPYC).", "search for sites and paths on the learned potential PET-MAD-S v1.6.0 (81 atoms): 164 s on 8 vCPUs (AMD EPYC).", "r²SCAN+rVV10 single points that steer the search in the DFT code, 3 runs (81 atoms): 133 to 154 s each on 16 vCPUs (AMD EPYC).", "search for sites and paths on the learned potential PET-OMat-S v1.0.0, corrected to the DFT points so far, 3 runs (81 atoms): 82 to 223 s each on 8 vCPUs (AMD EPYC).", "r²SCAN+rVV10 points that settle a minimum, and its search for lower states, in the DFT code, 2 runs (81 atoms): 247 to 599 s each on 16 vCPUs (AMD EPYC).", "r²SCAN+rVV10 points that settle a saddle, and its search for lower states, in the DFT code, 2 runs (81 atoms): 501 to 525 s each on 16 vCPUs (AMD EPYC).", "r²SCAN+rVV10 single point of a clean slab, with the search for lower states, in the DFT code (80 atoms): 395 s on 16 vCPUs (AMD EPYC).", "r²SCAN+rVV10 states of a free atom in the DFT code (1 atoms): 40 s on 8 vCPUs (AMD EPYC).", "r²SCAN+rVV10 single points for the adatom's vibrations in the DFT code, 2 runs (81 atoms): 470 to 645 s each on 16 vCPUs (AMD EPYC).", "PBEsol relaxation of a bulk metal in the DFT code (1 atoms): 7 s on 8 vCPUs (AMD EPYC).", "PBEsol relaxation of a clean slab, 2 runs (80 atoms): 21 to 191 s each on 16 vCPUs (AMD EPYC).", "PBEsol single point of a clean slab, with the search for lower states, in the DFT code (80 atoms): 195 s on 16 vCPUs (AMD EPYC).", "PBEsol states of a free atom in the DFT code (1 atoms): 14 s on 8 vCPUs (AMD EPYC).", "PBEsol points that settle a minimum, and its search for lower states, in the DFT code (81 atoms): 185 s on 16 vCPUs (AMD EPYC).", "PBEsol points that settle a saddle, and its search for lower states, in the DFT code, 2 runs (81 atoms): 271 to 350 s each on 16 vCPUs (AMD EPYC).", "RPBE relaxation of a bulk metal in the DFT code (1 atoms): 6 s on 8 vCPUs (AMD EPYC).", "RPBE relaxation of a clean slab, 2 runs (80 atoms): 19 to 221 s each on 16 vCPUs (AMD EPYC).", "RPBE single point of a clean slab, with the search for lower states, in the DFT code (80 atoms): 235 s on 16 vCPUs (AMD EPYC).", "RPBE states of a free atom in the DFT code (1 atoms): 16 s on 8 vCPUs (AMD EPYC).", "RPBE points that settle a minimum, and its search for lower states, in the DFT code (81 atoms): 252 s on 16 vCPUs (AMD EPYC).", "RPBE points that settle a saddle, and its search for lower states, in the DFT code, 2 runs (81 atoms): 393 to 403 s each on 16 vCPUs (AMD EPYC)."]}